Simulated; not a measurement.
{"formula": "BaSrGdSbO6", "space_group": "P-1", "property": "effective masses", "method": {"name": "r²SCAN without spin–orbit coupling or phonons, as the bare bands' conductivity masses, averaged over each edge's carriers at 300 K", "program": "The DFT code and BoltzTraP2 26.3.1", "known_error": "We have no test on magnets, whose masses depend strongly on the functional."}, "notes": ["A carrier's mass is the harmonic mean over directions.", "The distance to the next band is the least at one k-point, among the states within 0.1 eV of the edge.", "A density-of-states mass is that of one band with both spins which would hold as many carriers.", "The moments are held in their order, which a real crystal may have lost at 300 K. Another order, even of nearly the same energy, can halve or double a heavy mass.", "Coordinates of k are in the reciprocal axes of the conventional cell.", "The remaining notes are on the crystal's structure and ground state.", "The gap in r²SCAN is typically 20 to 30% too narrow, by our tests.", "r²SCAN can choose the wrong magnetic order, or give one to a crystal that really has none."], "caution": "The crystal's structure or ground state is in some doubt; see the notes after the results.", "values": {"electron_mass_mₑ": 0.5, "electron_masses_by_direction_mₑ": {"at 15° from [110]": 0.45, "at 15° from [1−10]": 0.48, "at 3° from the normal to the ab plane": 0.56}, "electron_density_of_states_mass_mₑ": 0.44, "effective_density_of_conduction_states_at_300_K_per_cm3": 7.2e+18, "conduction_bottom_at": "Γ", "distance_to_the_next_conduction_band_of_its_spin_eV": 0.13, "distance_to_the_conduction_bottom_of_the_other_spin_eV": 0.01, "hole_mass_mₑ": 2.0, "hole_masses_by_direction_mₑ": {"at 13° from the normal to the bc plane": 1.0, "at 13° from b": 2.1, "along c": 20}, "hole_density_of_states_mass_mₑ": 2.8, "effective_density_of_valence_states_at_300_K_per_cm3": 1.2e+20, "valence_top_at": "zone-boundary point k = (0, 0.5, 0.5)", "distance_to_the_next_valence_band_of_its_spin_eV": 0.01, "distance_to_the_valence_top_of_the_other_spin_eV": 0.03}, "structure": {"cell": {"a": 5.947, "b": 5.952, "c": 8.394, "alpha": 89.78, "beta": 89.76, "gamma": 89.76}, "sites": [["Ba", "2i", 0.0111, 0.5044, 0.7505], ["Sr", "2i", 0.481, 0.0017, 0.2512], ["Gd", "1a", 0, 0, 0], ["Gd", "1h", 0.5, 0.5, 0.5], ["Sb", "1b", 0, 0, 0.5], ["Sb", "1e", 0.5, 0.5, 0], ["O", "2i", 0.0366, 0.9523, 0.2665], ["O", "2i", 0.212, 0.2566, 0.4836], ["O", "2i", 0.2469, 0.2846, 0.0209], ["O", "2i", 0.2629, 0.7966, 0.54], ["O", "2i", 0.2895, 0.7559, 0.9581], ["O", "2i", 0.4844, 0.5657, 0.2332]], "relaxed_in": "r²SCAN", "starting_structure": "a calculated one from the Alexandria database"}, "ground_state": {"method": "r²SCAN", "program": "dft", "energy_above_hull_meV_per_atom": 14, "magnetic_order": "ferrimagnetic", "kind_of_order_is_decided_in_this_method": false}, "notes_on_the_results": {"notes": ["The remaining notes are on the crystal's structure and ground state.", "The magnetic order is undecided, since the lowest states are too close to rank with confidence. Its opposed Gd moments are equal, as in an antiferromagnet, and it counts as ferrimagnetic only because no symmetry relates their sites.", "The gap depends on the order: in r²SCAN and on the same k-points, another state, with a net moment of 7.0 μB per formula unit, has a gap that is 0.13 eV narrower."]}, "run_times": {"this_property": ["r²SCAN single point with band energies, 5 runs (20 atoms, 180 k-points, spin-polarised): from 66 s (bands at 309 k-points) to 1.9 min (bands at 320 k-points) on 16 vCPUs (Intel Xeon), summing to 6.9 min.", "BoltzTraP2, band interpolation and Boltzmann transport (20 atoms, 18 bands, 631 irreducible k-points): 10 s on 4 vCPUs (Intel Xeon).", "Together these used 1.8 vCPU-hours."]}}